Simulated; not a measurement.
{"title": "the first reaction of Br• near the Si–Si chain bond of (*Si)(*SiF)SiF₂, on Si(110), with one F on each top Si atom (after 1 F₂)", "sort": "an etchant's first reaction at a bond", "process": "chemical etching, by neutral molecules or atoms in a vacuum, with no ions, light or solvent", "equation": "the surface + Br(g) → Br (on the site's own Si49), with the surface's Si46–Si49 parted", "notation": "A star marks an atom that is bound to the rest of the solid, a dot a dangling bond, and (g) one molecule or atom in the gas.", "surface": "Si(110), with one F on each top Si atom. It was made from the H-ended face, with F in place of each H. The surface had already been through (*Si)(*SiF)₂SiF + F₂(g) → (*Si)(*SiF)SiF₂ + *SiF₂. Each earlier step gave the lowest such product that a search found, whatever its barrier.", "molecules": ["Br, bromine atom"], "method": {"slab": "The slab was cut from the bulk crystal, with 5 atomic layers and an H-capped back. The lowest layer and its H are held. For this record DFT relaxed all but the 24 held atoms of the slab's 86 (Si₆₀H₁₂F₁₄), in a periodic cell of 11.53 by 10.87 Å at 90° (1.25 nm²) that is 25 Å high.", "dft": "Plane-wave PAW DFT, with a cutoff of 570 eV (around which the plane waves fade out), a 2×2 mesh of k-points shifted from Γ by 0.5 and 0.5 of a step, Gaussian smearing of 0.01 eV and a dipole correction. Each gas is one molecule in a box, at the same cutoff. Structures were converged on r²SCAN+rVV10's own forces, to 0.03 eV/Å unless a doubt says otherwise, by our optimiser, in which a learned potential only chooses the next point. Each energy is then a single point with a search for lower electronic states, magnetic ones included. The values in HSE06-D3(BJ), rev-vdW-DF2 and RPBE are such single points on r²SCAN+rVV10's structures, and not those methods' own minima or saddles. RPBE has no dispersion term, so can put a state that dispersion binds, as it does a large adsorbed molecule, far too high.", "search": "Paths were searched with the potential PET-MAD (PET-MAD-S 1.6, learned from r²SCAN without spin), with D3(BJ) added. From 2 choices of reacting atoms it relaxed 96 poses with the bonds half made, tried to climb from 3 of them to saddles, and drove the bonds from 10 other starts, and found 8 paths, repeats included. The choices were of these sorts: at the reacting atom; at its neighbour. 3 of the lowest paths were then tried in DFT. The record gives one that runs downhill from the gas if there is one, and otherwise the lowest, preferring those without side reactions. A lower path, or another reaction altogether, may exist. Any barrier between the gas and the path's start wasn't searched for in DFT. Beside those counts, a second search from 22 new starts, with another learned potential, offered DFT one further path. The path that is given came from it. Paths that begin after some other reaction were refused. That was so for 4 of the first search's tries, so another reaction may come first.", "clusters": "A value “on a cluster” is the slab's in HSE06-D3(BJ), plus the named method's less HSE06-D3(BJ)'s on H12BrF2Si6, which is cut from each structure around the reacting atoms, with H on its 12 cut bonds. A gas is its own cluster. Those runs are the DFT code's, all-electron and scalar-relativistic, with the functionals in x2c-TZVPPall with added diffuse functions, and with no counterpoise correction. CCSD(T) is on restricted Hartree–Fock orbitals, with a frozen core and frozen natural orbitals, in x2c-TZVPPall, and MP2 adds the step to x2c-QZVPPall with diffuse functions, without extrapolating. Whatever the cluster leaves out, such as most of a molecule's binding by dispersion, stays the hybrid's. As a test of the cut, the change from r²SCAN+rVV10 to HSE06-D3(BJ) in the reaction energy differs by 0.06 eV between cluster and slab, or 4% of that value.", "zero_point_terms": "They are harmonic, from the vibrations of 6 atoms at and around the reacting bonds, with all the others held.", "warnings": "The optimiser's points go through the program's interface for dynamics, which can warn of a trajectory's energy whenever the search jumps to an unrelated structure. A real change of electronic state at a given structure shows against its single point, and is then listed as a doubt."}, "known_errors": ["For five abstractions of H from silanes and germane by H or Br atoms in the gas, whose measured activation energies are 0.03 to 0.22 eV, r²SCAN+rVV10 and HSE06-D3(BJ) gave no barrier, and CCSD(T) on r²SCAN+rVV10's paths was 67% too low, so all missed our mark. The highest step of one atom's removal didn't predict the measured activation energies of eight whole etches of Si and SiO₂, and missed our mark. Three of those, all by halogens or their atoms, had a stage for which no path to a stable product was found, and the other five were off by 0.8 eV on average (about 80%).", "In a random 44 steps with a whole barrier, a harder search from another seed moved that by a mean 0.04 eV (3%), and lowered no highest saddle by over 0.05 eV, but in two it found only a barrier 0.3 or 0.5 eV (5 or 48%) higher. Of eight with a partial or stray path, it lowered one by 1.05 eV (75% of those barriers' mean). Of 11 with no barrier, it gave a saddle in one. ", "Energies are electronic ones, extrapolated to no smearing, with no zero-point, thermal or entropy terms and no spin–orbit coupling. They hold for this slab and coverage, and the slab's size wasn't varied for this case.", "A surface that earlier steps prepared may not be in its lowest form. ", "Only this bond was searched, so the etchant may react more easily at another. ", "An earlier step can leave the site far uphill, by up to 4 eV on diamond and SiC and about 1 eV on H-ended (110) faces of Si and Ge. The next step can relieve that strain, which may then be half or more of its reaction energy."], "doubts": ["Semilocal DFT spreads an unpaired electron too widely, which usually lowers a radical's barriers, and can remove them.", "Spin–orbit coupling is left out. It lowers a free halogen atom more than a bound one, so energies from the gas are too low, slightly for Cl and most for I.", "Some of these results are doubtful; see the notes after them."], "reacting_bonds": {"mechanism_searched": "A search for the cleavage of just this bond found no path from the whole etchant and surface. So this one asked only for the radical's binding to either of its atoms, and the equation tells what followed.", "how_the_search_began": "at the reacting atom", "bonds_to_form": ["Si49–Br87"]}, "outcome": "No barrier was found along this path. DFT followed it downhill to the reacted state. It starts 0.21 eV below the reactants apart, with the gas's nearest atom 3.4 Å from one of the surface's.", "values": [{"quantity": "barrier from the path's start to its end", "definition": "No saddle was found, in r²SCAN+rVV10. The other methods didn't test that.", "eV": {"r²SCAN+rVV10": 0.0}}, {"quantity": "reaction energy", "definition": "The energy of the path's end less that of the reactants apart. It's negative where the step releases energy. The product is the minimum in which this path ends, and may not be the lowest.", "eV": {"r²SCAN+rVV10": -1.75, "CCSD(T) on a cluster": -1.57, "HSE06-D3(BJ)": -1.66, "rev-vdW-DF2": -1.64, "RPBE": -1.3, "ωB97M-V on a cluster": -1.57}, "agreement": "The slab's 3 methods with dispersion agree on the sign, and span 0.11 eV, or 6% of r²SCAN+rVV10's value. RPBE, without dispersion, has the same sign as r²SCAN+rVV10.", "zero_point_term_to_add_eV": {"r²SCAN+rVV10": 0.02}}], "states": {"about": "All of these are r²SCAN+rVV10's, unless a key names another method. An atom's number is its place in the cell, and a bonded neighbour is any atom within about 1.3 times the sum of the covalent radii, which at a saddle can be a mere contact. Energies count from the surface before the step, with any arriving gas far away. Bader's charges are left out where their basins were doubtful, and on a slab with covalent bonds between like atoms, where their signs can mislead. Löwdin's are on another scale, and are too positive by the electrons that their orbitals miss, as their mean shows. Atoms' moments are Hirshfeld's. A slab's gap and edges are those of the whole thin slab at its k-points, surface states and underside included, so they aren't the material's own. Those points omit Γ, so they can overstate even the slab's gap, and serve only to compare states. The dipole is the whole cell's, and is positive where its positive end is on top.", "in_order": [{"state": "the surface before the step", "is": "a minimum", "bonded_neighbours_Å": {"Si49": "F73 1.59, F85 1.60, Si46 2.34, Si56 2.36"}, "loewdin_charges_e": {"Si49": 1.18, "mean of all atoms": 0.05}, "gap_eV": {"r²SCAN+rVV10": 2.01, "HSE06-D3(BJ)": 2.44}, "band_edges_from_the_vacuum_eV": {"r²SCAN+rVV10": {"highest_filled": -7.05, "lowest_empty": -5.04}, "HSE06-D3(BJ)": {"highest_filled": -7.43, "lowest_empty": -4.98}}, "dipole_e_Å": -1.23}, {"state": "the arriving gas", "is": "an atom of Br", "bonded_neighbours_Å": {"Br87": "none"}, "loewdin_charges_e": {"Br87": 0.01, "mean of all atoms": 0.01}, "moments_muB": {"molecule": 1.0, "Br87": 1.0}}, {"state": "the path's start", "is": "no minimum, but the point from which DFT's free relaxation began, as the potential's search placed it", "energy_eV": -0.21, "lengths_Å": {"Si49–Br87": 3.92}}, {"state": "the path's end", "is": "a minimum", "energy_eV": -1.75, "lengths_Å": {"Si49–Br87": 2.17}, "bonded_neighbours_Å": {"Si49": "F73 1.59, F85 1.60, Br87 2.17, Si56 2.36", "Br87": "Si49 2.17"}, "loewdin_charges_e": {"Si49": 1.31, "Br87": -0.1, "mean of all atoms": 0.05}, "moments_muB": {"cell": 1.0, "Si46": 0.52}, "gap_eV": {"r²SCAN+rVV10": 1.14, "HSE06-D3(BJ)": 1.49}, "dipole_e_Å": -1.09, "other_bonds_since_the_reactants": "Si46–Si49 parted"}]}, "structures": {"about": "Positions in Å of the reacting groups and the atoms that hold them, with the vacuum along +z. The minima and saddles are r²SCAN+rVV10's. The slab is periodic in its plane, so two bonded atoms may be printed a cell apart.", "the path's start": "Si46 5.74 2.67 12.96; Si49 5.35 3.62 15.09; Si56 3.84 5.43 14.97; F73 4.46 2.50 15.80; F85 6.69 3.52 15.94; Br87 4.19 4.32 18.77", "the path's end": "Si46 5.72 2.63 12.83; Si49 5.19 3.89 16.05; Si56 3.80 5.47 14.99; F73 4.43 2.53 15.75; F85 6.67 3.45 15.62; Br87 5.13 4.25 18.19"}, "notes_on_the_results": {"doubts": ["By the path's end, Si46–Si49 parted too. The search didn't ask for that, and the energies include it."]}, "run_times": ["r²SCAN+rVV10 relaxation, with the learned potential PET-MAD choosing the steps, 11 runs (84 to 87 atoms): 43 to 3,707 s each on 16 vCPUs (AMD EPYC, Intel Xeon).", "r²SCAN+rVV10 single point, with a search for lower electronic states, 13 runs (84 to 87 atoms): 56 to 734 s each on 16 vCPUs (AMD EPYC, Intel Xeon, Intel Xeon 6975P-C).", "search for the lowest product with the learned potential PET-MAD and D3(BJ), 2 runs (86 to 87 atoms): 235 to 253 s each on 16 vCPUs (AMD EPYC).", "r²SCAN+rVV10 relaxation of a molecule in the DFT code, with the learned potential PET-MAD choosing the steps, 2 runs (1 to 2 atoms): 16 to 313 s each on 8 vCPUs (AMD EPYC, AMD EPYC 9755).", "r²SCAN+rVV10 single point of a molecule in the DFT code, with a search for lower electronic states, 2 runs (1 to 2 atoms): 18 to 397 s each on 8 vCPUs (AMD EPYC, AMD EPYC 9755).", "relaxations with the learned potential PET-MAD and D3(BJ) (86 atoms): 131 s on 8 vCPUs (Intel Xeon).", "search for the step's paths with the learned potential PET-MAD and D3(BJ), 2 runs (87 atoms): 347 to 3,671 s each on 16 vCPUs (AMD EPYC).", "starts for a second search with the learned potential PET-MAD and D3(BJ), 2 runs (87 atoms): 72 to 130 s each on 8 vCPUs (AMD EPYC, Intel Xeon).", "searches for saddles and their ends with a learned potential, and not DFT, 2 runs (87 atoms): 26 to 43 s each on one shared H100.", "rev-vdW-DF2 single point of a molecule in the DFT code, with a search for lower electronic states (1 atoms): 193 s on 8 vCPUs (AMD EPYC 9755).", "RPBE single point of a molecule in the DFT code, with a search for lower electronic states (1 atoms): 119 s on 8 vCPUs (Intel Xeon).", "HSE06-D3(BJ) single point of a molecule in the DFT code, with a search for lower electronic states (1 atoms): 175 s on 8 vCPUs (Intel Xeon).", "rev-vdW-DF2 single point, with a search for lower electronic states, 4 runs (86 to 87 atoms): 59 to 217 s each on 16 vCPUs (AMD EPYC, Intel Xeon).", "RPBE single point, with a search for lower electronic states, 4 runs (86 to 87 atoms): 30 to 102 s each on 16 vCPUs (AMD EPYC, Intel Xeon).", "HSE06-D3(BJ) single point, with a search for lower electronic states, 4 runs (86 to 87 atoms): 15 to 18 s each on one H100.", "r²SCAN+rVV10 force constants by finite differences in the DFT code, 4 runs (86 to 87 atoms): 237 to 2,733 s each on 16 vCPUs (AMD EPYC, Intel Xeon).", "r²SCAN+rVV10 force constants by finite differences in the DFT code (1 atoms): 215 s on 8 vCPUs (AMD EPYC 9755).", "single points on a second search's paths with the learned potential PET-MAD and D3(BJ) (87 atoms): 28 s on 4 vCPUs (AMD EPYC).", "r²SCAN+rVV10 search for saddles and their ends in the DFT code, with the learned potential PET-MAD choosing the steps, 2 runs (87 atoms): 6,766 to 17,002 s each on 16 vCPUs (Intel Xeon).", "single points of a molecule or a capped cluster in HSE06-D3(BJ), ωB97M-V, r²SCAN+rVV10, in a triple-zeta basis, in the DFT code, 3 runs (1 to 21 atoms): 3 to 54 s each on 8 vCPUs (AMD EPYC, Intel Xeon).", "CCSD(T) of a molecule or a capped cluster in a triple-zeta basis, with MP2 in a quadruple-zeta one, in the DFT code (20 atoms): 96 s on 16 vCPUs (AMD EPYC).", "CCSD(T) of a molecule or a capped cluster in a triple-zeta basis, with MP2 in a quadruple-zeta one, in the DFT code (1 atoms): 4 s on 8 vCPUs (AMD EPYC).", "CCSD(T) of a molecule or a capped cluster in a triple-zeta basis, with MP2 in a quadruple-zeta one, in the DFT code (21 atoms): 244 s on 32 vCPUs (AMD EPYC).", "search for open lines to the bond with the learned potential PET-MAD and D3(BJ) (87 atoms): 480 s on 16 vCPUs (AMD EPYC).", "r²SCAN+rVV10 search for a direct attack in the DFT code, with the learned potential PET-MAD choosing the steps, 5 runs (87 atoms): 880 to 3,912 s each on 16 vCPUs (AMD EPYC, Intel Xeon).", "search for an intact product with the learned potential PET-MAD and D3(BJ) (87 atoms): 242 s on 16 vCPUs (Intel Xeon)."]}